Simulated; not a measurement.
{"formula": "Hf2GaN", "space_group": "R3m", "property": "plasma frequency and Fermi velocity", "method": {"name": "r²SCAN", "program": "The DFT code and BoltzTraP2 26.3.1", "known_error": "In our tests on 28 metals, its plasma frequencies missed the measured ones by 13% in the median and were mostly too high, most of all in the magnets Fe and FeSn, at 1.7 and 2.6 times the measured."}, "notes": ["BoltzTraP2 interpolated the bands from 391 irreducible k-points. The sums over the Fermi surface are at 300 K, without spin–orbit coupling. The plasma frequency is Drude's, unscreened. All electrons are taken to have one mean free path λ, which isn't calculated. Correlations that make electrons heavier are left out."], "caution": "The crystal's structure or ground state is in some doubt; see the notes after the results.", "values": {"plasma_frequency_eV": 4.4, "rms_fermi_velocity_1e5_m_per_s": 6.12, "resistivity_times_mean_free_path_1e-16_ohm_m2": 16.0, "lowest_plasma_frequency_eV": 3.28, "highest_plasma_frequency_eV": 4.86, "resistivity_times_mean_free_path_along_best_axis_1e-16_ohm_m2": 13.6, "resistivity_times_mean_free_path_along_worst_axis_1e-16_ohm_m2": 24.3}, "structure": {"cell": {"a": 3.192, "c": 20.988}, "sites": [["Hf", "3a", 0, 0, 0], ["Hf", "3a", 0, 0, 0.212], ["Ga", "3a", 0, 0, 0.4387], ["N", "3a", 0, 0, 0.6076]], "relaxed_in": "r²SCAN", "starting_structure": "a calculated one from the Alexandria database"}, "ground_state": {"method": "r²SCAN", "program": "dft", "energy_above_hull_meV_per_atom": 67, "magnetic_order": "none"}, "notes_on_the_results": {"notes": ["The plasma frequency is 4.86 eV in the ab plane and 3.28 along c, with a root mean square of 4.40. On their own k-mesh, these sums have 0.30 states per eV and atom at the Fermi level.", "The resistivity times λ is 13.6 × 10⁻¹⁶ Ω m² in the ab plane and 24.3 along c, with a harmonic mean of 16.0.", "The remaining notes are on the crystal's structure and ground state.", "Another structure of this formula, one built by analogy with a form of Ti₂GaN, in space group P6_3/mmc, lies 22 meV per atom below the crystal."]}, "run_times": {"this_property": ["r²SCAN single point with band energies, 3 runs (4 atoms, 784 k-points): from 13 s (bands at 144 k-points) to 19 s (bands at 320 k-points) on 4 vCPUs (AMD EPYC), summing to 51 s.", "BoltzTraP2, band interpolation and Boltzmann transport, 2 runs (4 atoms, 3 bands): 8 s (144 irreducible k-points) and 8 s (391 irreducible k-points) on 4 vCPUs (AMD EPYC).", "Together these used 4.5 vCPU-minutes."]}}